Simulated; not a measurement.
{"formula": "AgVI3", "space_group": "R-3", "property": "electric field gradients and quadrupole couplings", "method": {"name": "r²SCAN+U+rVV10 (U = 1 eV on V)", "program": "dft", "known_error": "In our tests on 74 crystals, none a known magnet or with a U, 83 quadrupole couplings lay typically 10% from the measured ones, but small ones can be far off, and in four salts with nearly degenerate d orbitals Fe's Mössbauer splittings were mostly 1.6 to 3 times too large."}, "notes": ["The gradients are for atoms at rest. Vzz is the tensor's principal value of largest size. A coupling is the size of eQVzz/h, for the isotope's tabulated quadrupole moment Q (Stone, IAEA, INDC(NDS)-0833, 2021).", "Spin–orbit coupling is left out, which can move the gradients at and beside I. In our tests it moved some heavy elements' by next to nothing, and Bi's in Bi₂Se₃ by over half.", "The gradients are those of the magnetic state, whose order, uneven filling of the orbitals or slight distortion can give a site a gradient or an asymmetry that the structure's symmetry forbids. Where it makes a site's atoms differ, the largest is given. An NQR line leaves out the hyperfine field of that order, which would split it.", "The remaining notes are on the crystal's structure and ground state.", "In our tests on five chlorides and bromides, the gap in r²SCAN with a U was up to 1.5 eV too narrow.", "r²SCAN+U+rVV10 can choose the wrong magnetic order, or give one to a crystal that really has none."], "caution": "The crystal's structure or ground state is in some doubt; see the notes after the results.", "values": {"sites": {"Ag": {"Vzz_1e21_V_per_m2": 14.1, "asymmetry": 0.0}, "V": {"Vzz_1e21_V_per_m2": 0.165, "asymmetry": 0.0, "isotope": "51V", "quadrupole_coupling_size_MHz": 0.208, "highest_NQR_line_MHz": 0.044}, "I": {"Vzz_1e21_V_per_m2": -15.7, "asymmetry": 0.56, "Vzz_axis": "at 73° to its shortest bond (to Ag)", "isotope": "127I", "quadrupole_coupling_size_MHz": 260, "highest_NQR_line_MHz": 74.0}}}, "structure": {"cell": {"a": 7.399, "c": 20.223}, "sites": [["Ag", "6c", 0, 0, 0.0725], ["V", "6c", 0, 0, 0.3342], ["I", "18f", -0.0029, 0.3683, 0.0821]], "relaxed_in": "r²SCAN+U+rVV10 (U = 1 eV on V)", "starting_structure": "a calculated one, made by putting other elements into a structure from the Materials Project or the Crystallography Open Database and relaxing it with the learned potential PET-OMat"}, "ground_state": {"method": "r²SCAN+U+rVV10", "program": "dft", "energy_above_hull_meV_per_atom": 24, "magnetic_order": "ferromagnetic", "kind_of_order_is_decided_in_this_method": false}, "notes_on_the_results": {"notes": ["By Löwdin's projections, I's p orbital along the axis of Vzz holds 1.87 electrons, and the two across it 1.77 each on average. These counts move charge from anions to cations, so they compare only between sites with like neighbours, and to about 0.03 electron. In our tests an imbalance of under 0.2 electron followed the gradient poorly.", "The remaining notes are on the crystal's structure and ground state.", "The magnetic order is undecided, since the lowest states are too close to rank with confidence.", "The gap depends on the order: in r²SCAN+U+rVV10 and on the same k-points, another state, with opposed spins and no net moment, has a gap that is 0.13 eV wider."]}, "run_times": {"this_property": ["r²SCAN+U+rVV10 single point with electric field gradients (10 atoms, 128 k-points, spin-polarised): 13 s on 16 vCPUs (AMD EPYC).", "r²SCAN+U+rVV10 single point (10 atoms, 128 k-points, spin-polarised): 40 s on 16 vCPUs (Intel Xeon).", "Together these used 14 vCPU-minutes."]}}